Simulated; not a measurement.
{"formula": "Rb2Li2GeO4", "space_group": "P-1", "property": "band gap under pressure", "method": {"name": "r²SCAN, from cells of slightly less and more volume with the shape and atoms relaxed, at 0 K", "program": "dft", "known_error": "In our tests of r²SCAN on nine mostly stiff crystals without moments, the gap's dE/d ln V was on average 1.0 eV from the measured one and its dE/dP 7 meV per GPa, though a soft crystal's error per GPa can be many times that."}, "notes": ["The remaining notes are on the crystal's structure and ground state.", "The gap in r²SCAN is typically 20 to 30% too narrow, by our tests."], "structure": {"cell": {"a": 5.596, "b": 5.727, "c": 8.802, "alpha": 83.55, "beta": 74.19, "gamma": 85.35}, "sites": [["Rb", "2i", 0.0275, 0.1505, 0.2695], ["Rb", "2i", 0.2867, 0.7236, 0.0217], ["Li", "2i", 0.195, 0.5898, 0.4203], ["Li", "2i", 0.4273, 0.1836, 0.4392], ["Ge", "2i", 0.3556, 0.3148, 0.7235], ["O", "2i", 0.1327, 0.3595, 0.6103], ["O", "2i", 0.2285, 0.2015, 0.9179], ["O", "2i", 0.401, 0.8673, 0.3916], ["O", "2i", 0.4874, 0.4284, 0.2779]], "relaxed_in": "r²SCAN", "starting_structure": "a calculated one from the Materials Project"}, "values": {"gap_slope_with_pressure_meV_per_GPa": 99.8, "gap_slope_with_log_volume_eV": -4.69, "least_direct_gap_slope_with_log_volume_eV": -4.58, "hydrostatic_bulk_modulus_GPa": 47.0}, "ground_state": {"method": "r²SCAN", "program": "dft", "energy_above_hull_meV_per_atom": 0, "band_gap_eV": 4.28, "magnetic_order": "none"}, "notes_on_the_results": {"notes": ["With 2% less and more volume (steps of 0.02 in ln V), and the shape and atoms relaxed, the pressure changes by +1.00 and −0.88 GPa, which is a bulk modulus of 47.0 GPa. Each 1% of volume changes a by 0.22%, b by 0.27% and c by 0.45%, and the angles too.", "The r²SCAN gap changes by +94 meV when squeezed and by −94 meV when stretched, so dE/d ln V is −4.69 eV and dE/dP is 99.8 meV per GPa.", "The least direct gap changes by +90 meV when squeezed and by −93 meV when stretched, so its dE/d ln V is −4.58 eV and its dE/dP is 97.4 meV per GPa."]}, "run_times": {"this_property": ["r²SCAN relaxation in a fixed cell, 11 runs (18 atoms, 168 k-points): from 19 s (1 step) to 87 s (5 steps) on 16 vCPUs (AMD EPYC), summing to 7.3 min.", "r²SCAN single point with band energies, 3 runs (18 atoms, 36 k-points): from 11 s to 12 s (both of those: bands at 86 k-points) on 16 vCPUs (AMD EPYC), summing to 34 s.", "Together these used 2.1 vCPU-hours."]}}